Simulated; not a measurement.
{"material": "Si₀.₅₉₃₇₅Ge₀.₄₀₆₂₅/Si₀.₄₆₈₇₅Ge₀.₅₃₁₂₅ on Si₀.₅Ge₀.₅(001)", "family": "junctions of silicon, germanium and tin", "design": {"substrate": "Si0.5Ge0.5", "face": "001", "first": "Si0.59375Ge0.40625", "second": "Si0.46875Ge0.53125"}, "junction": "Si₀.₅₉₃₇₅Ge₀.₄₀₆₂₅/Si₀.₄₆₈₇₅Ge₀.₅₃₁₂₅ on Si₀.₅Ge₀.₅(001)", "substrate": "Si0.5Ge0.5", "face": "001", "method": "VASP. Each layer is strained to the substrate's lattice and relaxed in r²SCAN+rVV10. Its band edges are HSE06's, plus the shift that spin–orbit coupling gives the valence edge in r²SCAN. A superlattice of the two, relaxed in r²SCAN, lines them up. An alloy's conduction edge is the centre of its lowest unfolded valley. Its valence edge comes from the centre of its cell's three top levels, split again by the standard three-band formula, with its parents' calculated splitting under this strain and the cell's own strength of spin–orbit coupling.", "check_against_measurements": {"summary": "Against 19 measured junctions on (001), the barrier for holes missed by 0.10 eV on average, which passed narrowly. Most were measured by only one laboratory each, 17 have pure silicon as one side, and only three differ in tin, by up to 10%. The four barriers for electrons all join silicon to alloys with at most 35% germanium, so those in germanium-rich or tin alloys are unchecked, as are junctions of germanium with its tin alloys, the (110) face and the gaps.", "properties": {"barrier for holes": {"bar": "met", "least_change_taken_as_resolved": "0.2 eV"}, "barrier for electrons": {"bar": "missed, with only four measured junctions against the six needed, though those were 0.05 eV off on average", "least_change_taken_as_resolved": "0.2 eV"}}}, "limits": "The atoms are at rest and the interfaces abrupt. Each layer is taken as coherent and uniform, whether or not it could be grown so. This method's gaps are mostly too small, by up to about 0.3 eV in cubic III–V compounds, 0.5 in cubic II–VI ones and 0.9 in ZnO, so it can close a narrow gap that is really open. Against the centre of the top levels in cells of 256 atoms, in r²SCAN without spin–orbit coupling, an alloy's valence edge was mostly within 0.04 eV, but up to 0.12 too low in alloys of very unlike anions, whose highest, partly localised level lay up to 0.18 above it. The small cell also mixes the valleys, so the conduction edge can lie 0.3 eV above the cell's lowest level, and is then uncertain by about 0.1.", "definition": "A barrier is the step in energy that a carrier meets in passing from the first layer into the second, as the mean of the superlattice's two interfaces. For electrons it is the second layer's conduction edge less the first's, and for holes the first layer's valence edge less the second's.", "barriers_eV": {"HSE06": {"electrons": 0.13, "holes": -0.066}, "HSE06 with spin–orbit coupling": {"electrons": 0.13, "holes": -0.089}}, "alignment_as_calculated": "of type II, with electrons in the first layer and holes in the second, whose edges lie 0.84 eV apart, though its smaller barrier is near enough to zero for the method's error to change the type", "first_layer": {"material": "Si0.59375Ge0.40625", "cell": "one special quasirandom structure of 32 atoms", "unstrained_a_by_Vegards_law_A": 5.521, "mean_strain_in_plane_percent": 0.36, "strain_along_growth_axis_percent": -0.57, "mean_tensile_stress_in_plane_GPa": 0.8, "mean_bond_lengths_A": {"Ge–Ge": 2.436, "Si–Ge": 2.4, "Si–Si": 2.361}, "band_gap_eV": {"HSE06": 0.962, "HSE06 with spin–orbit coupling": 0.924}, "HSE06_valleys_above_conduction_edge_eV": {"Δ": [0.12, 0.11, 0.0], "X": [0.22, 0.21, 0.12], "L": [0.61, 0.59, 0.61, 0.59], "Γ": [1.75]}, "splitting_of_top_two_valence_bands_from_its_parents_under_this_strain_eV": 0.034, "small_cells_own_highest_level_above_the_valence_edge_eV": -0.0, "structure_before_relaxing": {"cell_A": [[7.836, 0.0, 0.0], [0.0, 7.836, 0.0], [0.0, 0.0, 11.005]], "symbols": ["Ge", "Si", "Si", "Si", "Ge", "Ge", "Si", "Si", "Ge", "Si", "Si", "Si", "Si", "Si", "Si", "Ge", "Ge", "Si", "Ge", "Si", "Si", "Ge", "Ge", "Ge", "Si", "Si", "Si", "Ge", "Si", "Ge", "Ge", "Si"], "positions_A": [[0.0, 0.0, 0.688], [1.959, 0.0, 2.063], [1.959, 1.959, 3.439], [0.0, 1.959, 4.814], [0.0, 0.0, 6.19], [1.959, 0.0, 7.566], [1.959, 1.959, 8.941], [0.0, 1.959, 10.317], [0.0, 3.918, 0.688], [1.959, 3.918, 2.063], [1.959, 5.877, 3.439], [0.0, 5.877, 4.814], [0.0, 3.918, 6.19], [1.959, 3.918, 7.566], [1.959, 5.877, 8.941], [0.0, 5.877, 10.317], [3.918, 0.0, 0.688], [5.877, 0.0, 2.063], [5.877, 1.959, 3.439], [3.918, 1.959, 4.814], [3.918, 0.0, 6.19], [5.877, 0.0, 7.566], [5.877, 1.959, 8.941], [3.918, 1.959, 10.317], [3.918, 3.918, 0.688], [5.877, 3.918, 2.063], [5.877, 5.877, 3.439], [3.918, 5.877, 4.814], [3.918, 3.918, 6.19], [5.877, 3.918, 7.566], [5.877, 5.877, 8.941], [3.918, 5.877, 10.317]]}, "structure_after_relaxing": {"cell_A": [[7.836, 0.0, 0.0], [0.0, 7.836, 0.0], [0.0, 0.0, 10.979]], "symbols": ["Ge", "Si", "Si", "Si", "Ge", "Ge", "Si", "Si", "Ge", "Si", "Si", "Si", "Si", "Si", "Si", "Ge", "Ge", "Si", "Ge", "Si", "Si", "Ge", "Ge", "Ge", "Si", "Si", "Si", "Ge", "Si", "Ge", "Ge", "Si"], "positions_A": [[0.015, 0.027, 0.712], [1.955, 0.003, 2.115], [1.97, 1.967, 3.437], [0.033, 1.991, 4.786], [0.014, -0.008, 6.121], [1.986, 0.0, 7.568], [1.938, 1.991, 8.917], [0.03, 1.964, 10.289], [0.011, 3.893, 0.718], [1.983, 3.916, 2.089], [1.938, 5.87, 3.415], [0.009, 5.844, 4.765], [0.038, 3.924, 6.143], [1.957, 3.917, 7.539], [1.992, 5.844, 8.91], [0.034, 5.873, 10.281], [3.903, -0.031, 0.719], [5.881, -0.02, 2.084], [5.865, 1.971, 3.443], [3.884, 1.963, 4.815], [3.904, 0.025, 6.147], [5.851, 0.004, 7.515], [5.9, 1.968, 8.937], [3.887, 1.993, 10.317], [3.906, 3.947, 0.724], [5.852, 3.94, 2.058], [5.898, 5.866, 3.42], [3.91, 5.874, 4.793], [3.881, 3.893, 6.166], [5.881, 3.913, 7.485], [5.842, 5.867, 8.93], [3.884, 5.843, 10.31]]}}, "second_layer": {"material": "Si0.46875Ge0.53125", "cell": "one special quasirandom structure of 32 atoms", "unstrained_a_by_Vegards_law_A": 5.548, "mean_strain_in_plane_percent": -0.13, "strain_along_growth_axis_percent": -0.17, "mean_tensile_stress_in_plane_GPa": 0.0, "mean_bond_lengths_A": {"Ge–Ge": 2.438, "Si–Ge": 2.395, "Si–Si": 2.359}, "band_gap_eV": {"HSE06": 1.027, "HSE06 with spin–orbit coupling": 0.965}, "HSE06_valleys_above_conduction_edge_eV": {"Δ": [0.04, 0.04, 0.0], "X": [0.16, 0.16, 0.11], "L": [0.4, 0.41, 0.41, 0.42], "Γ": [1.4]}, "splitting_of_top_two_valence_bands_from_its_parents_under_this_strain_eV": 0.012, "small_cells_own_highest_level_above_the_valence_edge_eV": 0.003, "structure_before_relaxing": {"cell_A": [[7.836, 0.0, 0.0], [0.0, 7.836, 0.0], [0.0, 0.0, 11.109]], "symbols": ["Ge", "Ge", "Ge", "Ge", "Si", "Si", "Si", "Ge", "Ge", "Si", "Ge", "Ge", "Si", "Ge", "Ge", "Ge", "Ge", "Si", "Si", "Si", "Si", "Ge", "Si", "Si", "Ge", "Ge", "Ge", "Si", "Si", "Si", "Ge", "Si"], "positions_A": [[0.0, 0.0, 0.694], [1.959, 0.0, 2.083], [1.959, 1.959, 3.472], [0.0, 1.959, 4.86], [0.0, 0.0, 6.249], [1.959, 0.0, 7.638], [1.959, 1.959, 9.026], [0.0, 1.959, 10.415], [0.0, 3.918, 0.694], [1.959, 3.918, 2.083], [1.959, 5.877, 3.472], [0.0, 5.877, 4.86], [0.0, 3.918, 6.249], [1.959, 3.918, 7.638], [1.959, 5.877, 9.026], [0.0, 5.877, 10.415], [3.918, 0.0, 0.694], [5.877, 0.0, 2.083], [5.877, 1.959, 3.472], [3.918, 1.959, 4.86], [3.918, 0.0, 6.249], [5.877, 0.0, 7.638], [5.877, 1.959, 9.026], [3.918, 1.959, 10.415], [3.918, 3.918, 0.694], [5.877, 3.918, 2.083], [5.877, 5.877, 3.472], [3.918, 5.877, 4.86], [3.918, 3.918, 6.249], [5.877, 3.918, 7.638], [5.877, 5.877, 9.026], [3.918, 5.877, 10.415]]}, "structure_after_relaxing": {"cell_A": [[7.836, 0.0, 0.0], [0.0, 7.836, 0.0], [0.0, 0.0, 11.077]], "symbols": ["Ge", "Ge", "Ge", "Ge", "Si", "Si", "Si", "Ge", "Ge", "Si", "Ge", "Ge", "Si", "Ge", "Ge", "Ge", "Ge", "Si", "Si", "Si", "Si", "Ge", "Si", "Si", "Ge", "Ge", "Ge", "Si", "Si", "Si", "Ge", "Si"], "positions_A": [[-0.035, 0.014, 0.716], [1.975, 0.004, 2.082], [1.99, 1.989, 3.484], [-0.026, 1.958, 4.867], [0.024, 0.012, 6.262], [1.974, 0.03, 7.588], [1.988, 1.932, 8.976], [0.0, 1.96, 10.33], [0.026, 3.906, 0.716], [1.976, 3.913, 2.083], [1.99, 5.846, 3.485], [-0.0, 5.877, 4.902], [-0.031, 3.905, 6.262], [1.973, 3.888, 7.588], [1.989, 5.908, 8.977], [-0.004, 5.878, 10.381], [3.953, 0.012, 0.657], [5.859, 0.03, 2.104], [5.846, 1.931, 3.484], [3.943, 1.958, 4.867], [3.895, 0.01, 6.21], [5.863, 0.025, 7.594], [5.848, 1.986, 8.976], [3.918, 1.96, 10.33], [3.891, 3.908, 0.657], [5.86, 3.889, 2.104], [5.847, 5.908, 3.485], [3.919, 5.877, 4.898], [3.95, 3.907, 6.21], [5.863, 3.891, 7.594], [5.847, 5.846, 8.977], [3.922, 5.878, 10.378]]}}, "superlattice_before_relaxing": {"cell_A": [[7.836, 0.0, 0.0], [0.0, 7.836, 0.0], [0.0, 0.0, 33.084]], "symbols": ["Ge", "Si", "Si", "Si", "Ge", "Ge", "Si", "Si", "Ge", "Si", "Si", "Si", "Si", "Si", "Si", "Ge", "Ge", "Si", "Ge", "Si", "Si", "Ge", "Ge", "Ge", "Si", "Si", "Si", "Ge", "Si", "Ge", "Ge", "Si", "Ge", "Si", "Si", "Si", "Ge", "Si", "Si", "Si", "Ge", "Si", "Ge", "Si", "Si", "Si", "Si", "Ge", "Ge", "Ge", "Ge", "Ge", "Si", "Si", "Si", "Ge", "Ge", "Si", "Ge", "Ge", "Si", "Ge", "Ge", "Ge", "Ge", "Si", "Si", "Si", "Si", "Ge", "Si", "Si", "Ge", "Ge", "Ge", "Si", "Si", "Si", "Ge", "Si", "Ge", "Ge", "Ge", "Ge", "Ge", "Si", "Ge", "Ge", "Ge", "Si", "Si", "Si", "Ge", "Ge", "Ge", "Si"], "positions_A": [[0.015, 0.027, 0.712], [1.955, 0.003, 2.115], [1.97, 1.967, 3.437], [0.033, 1.991, 4.786], [0.014, 7.829, 6.121], [1.986, 0.0, 7.568], [1.938, 1.991, 8.917], [0.03, 1.964, 10.289], [0.011, 3.893, 0.718], [1.983, 3.916, 2.089], [1.938, 5.87, 3.415], [0.009, 5.844, 4.765], [0.038, 3.924, 6.143], [1.957, 3.917, 7.539], [1.992, 5.844, 8.91], [0.034, 5.873, 10.281], [3.903, 7.805, 0.719], [5.881, 7.816, 2.084], [5.865, 1.971, 3.443], [3.884, 1.963, 4.815], [3.904, 0.025, 6.147], [5.851, 0.004, 7.515], [5.9, 1.968, 8.937], [3.887, 1.993, 10.317], [3.906, 3.947, 0.724], [5.852, 3.94, 2.058], [5.898, 5.866, 3.42], [3.91, 5.874, 4.793], [3.881, 3.893, 6.166], [5.881, 3.913, 7.485], [5.842, 5.867, 8.93], [3.884, 5.843, 10.31], [0.015, 0.027, 11.691], [1.955, 0.003, 13.094], [1.97, 1.967, 14.416], [0.033, 1.991, 15.766], [0.011, 3.893, 11.697], [1.983, 3.916, 13.069], [1.938, 5.87, 14.394], [0.009, 5.844, 15.744], [3.903, 7.805, 11.698], [5.881, 7.816, 13.063], [5.865, 1.971, 14.422], [3.884, 1.963, 15.794], [3.906, 3.947, 11.703], [5.852, 3.94, 13.037], [5.898, 5.866, 14.399], [3.91, 5.874, 15.772], [7.801, 0.014, 17.185], [1.975, 0.004, 18.551], [1.99, 1.989, 19.953], [7.81, 1.958, 21.336], [0.024, 0.012, 22.731], [1.974, 0.03, 24.057], [1.988, 1.932, 25.445], [0.0, 1.96, 26.799], [0.026, 3.906, 17.185], [1.976, 3.913, 18.552], [1.99, 5.846, 19.954], [7.836, 5.877, 21.371], [7.805, 3.905, 22.731], [1.973, 3.888, 24.057], [1.989, 5.908, 25.446], [7.832, 5.878, 26.85], [3.953, 0.012, 17.126], [5.859, 0.03, 18.573], [5.846, 1.931, 19.953], [3.943, 1.958, 21.336], [3.895, 0.01, 22.679], [5.863, 0.025, 24.063], [5.848, 1.986, 25.445], [3.918, 1.96, 26.799], [3.891, 3.908, 17.126], [5.86, 3.889, 18.573], [5.847, 5.908, 19.954], [3.919, 5.877, 21.367], [3.95, 3.907, 22.679], [5.863, 3.891, 24.063], [5.847, 5.846, 25.446], [3.922, 5.878, 26.846], [7.801, 0.014, 28.262], [1.975, 0.004, 29.628], [1.99, 1.989, 31.029], [7.81, 1.958, 32.412], [0.026, 3.906, 28.261], [1.976, 3.913, 29.628], [1.99, 5.846, 31.03], [7.836, 5.877, 32.447], [3.953, 0.012, 28.202], [5.859, 0.03, 29.649], [5.846, 1.931, 31.03], [3.943, 1.958, 32.412], [3.891, 3.908, 28.203], [5.86, 3.889, 29.65], [5.847, 5.908, 31.03], [3.919, 5.877, 32.443]]}, "superlattice_after_relaxing": {"cell_A": [[7.836, 0.0, 0.0], [0.0, 7.836, 0.0], [0.0, 0.0, 33.084]], "symbols": ["Ge", "Si", "Si", "Si", "Ge", "Ge", "Si", "Si", "Ge", "Si", "Si", "Si", "Si", "Si", "Si", "Ge", "Ge", "Si", "Ge", "Si", "Si", "Ge", "Ge", "Ge", "Si", "Si", "Si", "Ge", "Si", "Ge", "Ge", "Si", "Ge", "Si", "Si", "Si", "Ge", "Si", "Si", "Si", "Ge", "Si", "Ge", "Si", "Si", "Si", "Si", "Ge", "Ge", "Ge", "Ge", "Ge", "Si", "Si", "Si", "Ge", "Ge", "Si", "Ge", "Ge", "Si", "Ge", "Ge", "Ge", "Ge", "Si", "Si", "Si", "Si", "Ge", "Si", "Si", "Ge", "Ge", "Ge", "Si", "Si", "Si", "Ge", "Si", "Ge", "Ge", "Ge", "Ge", "Ge", "Si", "Ge", "Ge", "Ge", "Si", "Si", "Si", "Ge", "Ge", "Ge", "Si"], "positions_A": [[0.002, 0.005, 0.75], [1.964, 0.008, 2.115], [1.97, 1.969, 3.438], [0.036, 1.992, 4.793], [0.018, 7.826, 6.122], [1.985, -0.0, 7.573], [1.939, 1.992, 8.919], [0.033, 1.966, 10.29], [-0.009, 3.911, 0.743], [1.993, 3.909, 2.073], [1.949, 5.866, 3.406], [0.015, 5.841, 4.759], [0.041, 3.926, 6.145], [1.956, 3.917, 7.543], [1.991, 5.843, 8.912], [0.035, 5.872, 10.282], [3.918, 7.833, 0.721], [5.874, 7.814, 2.114], [5.865, 1.971, 3.462], [3.88, 1.964, 4.822], [3.9, 0.026, 6.152], [5.851, 0.004, 7.516], [5.9, 1.969, 8.94], [3.885, 1.996, 10.323], [3.927, 3.918, 0.704], [5.843, 3.939, 2.083], [5.887, 5.864, 3.44], [3.903, 5.872, 4.806], [3.879, 3.892, 6.174], [5.882, 3.914, 7.488], [5.841, 5.866, 8.933], [3.881, 5.841, 10.315], [0.018, 0.027, 11.687], [1.953, 0.002, 13.096], [1.965, 1.958, 14.427], [0.02, 1.964, 15.766], [0.016, 3.893, 11.697], [1.976, 3.919, 13.089], [1.929, 5.881, 14.414], [-0.01, 5.874, 15.76], [3.9, 7.805, 11.698], [5.883, 7.817, 13.049], [5.869, 1.968, 14.407], [3.896, 1.959, 15.774], [3.901, 3.948, 11.716], [5.86, 3.941, 13.033], [5.909, 5.872, 14.383], [3.929, 5.88, 15.744], [7.807, 0.002, 17.144], [1.958, -0.005, 18.558], [1.977, 1.991, 19.947], [7.81, 1.958, 21.344], [0.025, 0.012, 22.736], [1.976, 0.031, 24.053], [1.989, 1.93, 25.439], [-0.0, 1.957, 26.793], [0.02, 3.919, 17.153], [1.96, 3.923, 18.55], [1.982, 5.844, 19.963], [7.834, 5.877, 21.382], [7.804, 3.905, 22.736], [1.976, 3.888, 24.054], [1.99, 5.909, 25.443], [7.832, 5.879, 26.851], [3.946, 0.024, 17.164], [5.877, 0.029, 18.567], [5.859, 1.929, 19.951], [3.942, 1.958, 21.32], [3.894, 0.012, 22.671], [5.861, 0.027, 24.06], [5.848, 1.986, 25.44], [3.918, 1.959, 26.788], [3.896, 3.897, 17.162], [5.875, 3.891, 18.58], [5.855, 5.911, 19.955], [3.921, 5.877, 21.361], [3.952, 3.905, 22.671], [5.861, 3.89, 24.06], [5.846, 5.846, 25.443], [3.922, 5.878, 26.84], [7.798, 0.017, 28.266], [1.984, 0.008, 29.619], [2.002, 1.986, 31.035], [7.806, 1.957, 32.386], [0.028, 3.901, 28.258], [1.98, 3.908, 29.624], [1.999, 5.849, 31.014], [7.84, 5.877, 32.406], [3.956, 0.014, 28.19], [5.849, 0.032, 29.652], [5.835, 1.939, 31.029], [3.947, 1.979, 32.435], [3.889, 3.905, 28.19], [5.855, 3.886, 29.636], [5.838, 5.899, 31.02], [3.916, 5.854, 32.438]]}, "run_times": ["r²SCAN+rVV10 relaxation of a strained layer in VASP, 2 runs (32 atoms): 1,004 to 1,211 s each on 16 vCPUs (AMD EPYC).", "r²SCAN and HSE06 levels of a strained layer in VASP, 2 runs (32 atoms): 1,061 to 1,340 s each on 16 vCPUs (AMD EPYC, Intel Xeon).", "r²SCAN levels of a strained layer, without and with spin–orbit coupling, in VASP, 2 runs (32 atoms): 420 to 471 s each on 16 vCPUs (AMD EPYC, Intel Xeon).", "r²SCAN relaxation of the superlattice in VASP (96 atoms): 668 s on 60 vCPUs (AMD EPYC)."]}